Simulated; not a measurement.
{"formula": "WSe2", "space_group": "P-6m2", "property": "Pockels effect", "method": {"name": "r²SCAN perturbation theory for χ⁽²⁾, the Raman tensors and the Born charges, and r²SCAN+rVV10 finite displacements for the vibrations at Γ, in a clamped cell at 0 K and at low optical frequency", "program": "The DFT code, with our own scripts for combining those by Veithen, Gonze and Ghosez's formula", "known_error": "In our tests on three crystals whose gaps in r²SCAN are under 1.5 eV, CdSe's r was 0.9 times the measured one, GaAs's 1.4 times, and CuCl's had the wrong sign."}, "notes": ["r is in Voigt's notation, with x along a and z along c. Symmetry gives the entries that aren't listed, and all change sign in the inverted crystal.", "Each largest value is over all polarisations of the light and directions of the field. The field's sense, which isn't given, is the one that makes r positive, and its parts' signs follow that.", "A field E changes the refractive index n by −n³rE/2.", "The values leave out spin–orbit coupling.", "The remaining notes are on the crystal's structure and ground state.", "The gap in r²SCAN+rVV10 is typically 20 to 30% too narrow, by our tests."], "caution": "The crystal's structure or ground state is in some doubt; see the notes after the results.", "values": {"largest_r_pm_per_V": 0.15, "largest_n3r_pm_per_V": 7.6, "largest_n3r_over_the_permittivity_along_the_field_pm_per_V": 0.55, "of_the_largest_r": {"light_polarised": "along a", "field": "at θ = 90° from z and φ = 90° from x", "electrons_part_pm_per_V": 0.12, "ions_part_pm_per_V": 0.03, "clamped_permittivity_along_the_field": 14.1, "vibrations_that_give_most": [{"frequency_cm-1": 248, "part_pm_per_V": 0.06, "kinetic_energy": "54% on Se and 46% on W"}, {"frequency_cm-1": 248, "part_pm_per_V": -0.03, "kinetic_energy": "54% on Se and 46% on W"}]}, "of_the_largest_n3r_over_the_permittivity": {"light_polarised": "along a", "field": "at θ = 53° from z and φ = −90° from x", "refractive_index": 3.738, "r_pm_per_V": 0.12, "electrons_part_pm_per_V": 0.09, "ions_part_pm_per_V": 0.02, "clamped_permittivity_along_the_field": 11.0, "vibrations_that_give_most": [{"frequency_cm-1": 248, "part_pm_per_V": 0.05, "kinetic_energy": "54% on Se and 46% on W"}, {"frequency_cm-1": 248, "part_pm_per_V": -0.03, "kinetic_energy": "54% on Se and 46% on W"}]}, "r_pm_per_V": {"r22": -0.15}, "electrons_parts_pm_per_V": {"r22": -0.12}, "ions_parts_pm_per_V": {"r22": -0.03}, "refractive_indices_for_light_polarised": {"across c": 3.738, "along c": 2.346}}, "measured": ["Measured on WSe2 (P63/mmc): refractive index 3.99 (at 1550 nm, in the basal plane, spectroscopic ellipsometry).", "Measured on WSe2 (P63/mmc): refractive index 4.5.", "Measured on WSe2 (P63/mmc): refractive index 4.5 (at 589 nm, only one index listed)."], "structure": {"cell": {"a": 3.299, "c": 20.329}, "sites": [["W", "1a", 0, 0, 0], ["W", "2h", "1/3", "2/3", 0.3234], ["Se", "2g", 0, 0, 0.2415], ["Se", "2g", 0, 0, 0.4053], ["Se", "2h", "1/3", "2/3", 0.0819]], "relaxed_in": "r²SCAN+rVV10", "starting_structure": "a calculated one from the Alexandria database"}, "ground_state": {"method": "r²SCAN+rVV10", "program": "dft", "energy_above_hull_meV_per_atom": 9, "magnetic_order": "none"}, "notes_on_the_results": {"notes": ["The electrons' response keeps r²SCAN's own gap, which is about 1.4 eV on its k-mesh, though a mesh can miss the band edges. The cell is clamped, as above its acoustic resonances, so the part that a piezoelectric strain adds is left out.", "The product n³r is largest for about the same light and field as r.", "The remaining notes are on the crystal's structure and ground state.", "In a separate calculation of its elastic constants at 0 K, a strain lowered the structure's energy, so it came out mechanically unstable. These values are for it undistorted.", "The crystal lies 9 meV per atom above another structure of this formula, a measured one (COD 9012193) in space group P6_3/mmc."]}, "run_times": {"this_property": ["r²SCAN DFPT Raman tensors and χ⁽²⁾ with their ground state (9 atoms, 98 k-points, 588-point k-mesh for the density and further k-points of its own for the field's response): 5.5 min on 16 vCPUs (AMD EPYC).", "r²SCAN+rVV10 finite-difference Γ-point phonons with their ground state (9 atoms, 128 k-points): 44 s on 16 vCPUs (AMD EPYC).", "r²SCAN DFPT permittivity and Born charges with their ground state (9 atoms, 128 k-points, 242-point k-mesh for the density and further k-points of its own for the field's response): 48 s on 16 vCPUs (AMD EPYC).", "Together these used 1.9 vCPU-hours."]}}